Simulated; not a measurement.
{"formula": "Ca3SnSe4", "space_group": "P4/mmm", "property": "large polarons", "method": {"name": "r²SCAN+rVV10, by Fröhlich's model and Feynman's solution of it, from the band masses, the Born charges and the vibrations at Γ, with the response to a field in r²SCAN", "program": "dft", "known_error": "In our tests on six simple semiconductors and halides, the electrons' coupling lay within 20% of the value that follows from measurements in five (listed by Devreese, arXiv:cond-mat/0004497) and was half of it in CuCl (whose measured phonon we took from memory), and holes, edges of d or f bands and compounds of Pb, Bi or Po weren't tested."}, "notes": ["Spin–orbit coupling is left out. Where an edge is made of the levels of Sn or Se, other than s levels, it can change that carrier's mass severalfold, and the other values change with the mass.", "Masses are in electron masses, at the polar phonons' energy from each band edge, and α is the Fröhlich coupling. The model leaves out short-range forces, which can trap a carrier whatever its α."], "caution": "Some of these results are doubtful; see the notes after them.", "values": {"electron_frohlich_coupling": 0.968, "electron_polaron_binding_meV": 18, "electron_polaron_mass_m_e": 0.15, "hole_frohlich_coupling": 0.894, "hole_polaron_binding_meV": 17, "hole_polaron_mass_m_e": 0.13, "mean_longitudinal_polar_phonon_meV": 18}, "structure": {"cell": {"a": 4.193, "c": 11.908}, "sites": [["Ca", "1a", 0, 0, 0], ["Ca", "2h", 0.5, 0.5, 0.2494], ["Sn", "1b", 0, 0, 0.5], ["Se", "1c", 0.5, 0.5, 0], ["Se", "1d", 0.5, 0.5, 0.5], ["Se", "2g", 0, 0, 0.2478]], "relaxed_in": "r²SCAN+rVV10", "starting_structure": "a calculated one, made by putting other elements into a structure from the Materials Project or the Crystallography Open Database and relaxing it with the learned potential PET-OMat"}, "ground_state": {"method": "r²SCAN+rVV10", "program": "dft", "energy_above_hull_meV_per_atom": 22, "magnetic_order": "none"}, "notes_on_the_results": {"notes": ["ε∞ is 10.86 and ε₀ is 102, and 1/ε∞ − 1/ε₀, as a mean over directions, is 0.0831. The longitudinal polar modes that screen most lie between 10 and 30 meV. One mean stands for them only roughly.", "Electrons, at X: the conductivity mass is 0.12, and α uses ⟨√m⟩² = 0.16. Summed over the polar modes, α is 0.97, and with a mean phonon of 18 meV the length √(ħ/2mω) is 36.3 Å. The polaron is bound by 18.1 meV, and its mass is 0.15. With the band's anisotropy, the coupling is taken to add to the polaron's mass as α = 1.32 would in a round band. By direction and band, the masses run from about 0.059 to 1.3 or more, so one mass stands for them only roughly.", "Holes, at R: the conductivity mass is 0.098, and α uses ⟨√m⟩² = 0.13. Summed over the polar modes, α is 0.89, and with a mean phonon of 19 meV the length √(ħ/2mω) is 39.4 Å. The polaron is bound by 16.9 meV, and its mass is 0.13. With the band's anisotropy, the coupling is taken to add to the polaron's mass as α = 1.33 would in a round band. By direction and band, the masses run from about 0.056 to 2.8 or more, so one mass stands for them only roughly. At 0.26 Å⁻¹ from this edge the band is still within 0.01 eV of it, where even the heaviest fitted mass would put it 0.09 eV away. So the band is flatter along that way than the model takes it to be, or has another valley there, and these carriers' values are rough.", "With so narrow a calculated gap, ε∞ and a light band's mass can be far off, and the polarons' values with them.", "The remaining notes are on the crystal's structure and ground state.", "In r²SCAN+rVV10, a gap as narrow as this crystal's is often half the real one, or less."]}, "run_times": {"this_property": ["r²SCAN+rVV10 finite-difference Γ-point phonons with their ground state (8 atoms, 196 k-points): 84 s on 4 vCPUs (AMD EPYC 9R45).", "r²SCAN+rVV10 finite-difference Γ-point phonons with their ground state (8 atoms, 726 k-points): 2.2 min on 16 vCPUs (AMD EPYC).", "r²SCAN DFPT permittivity and Born charges with their ground state (8 atoms, 196 k-points, 1,280-point k-mesh for the density and further k-points of its own for the field's response): 5.0 min on 4 vCPUs (AMD EPYC 9R45).", "r²SCAN+rVV10 single point with band energies, 2 runs (8 atoms, 50 k-points, bands at 56 k-points): 17 s each on 4 vCPUs (AMD EPYC).", "Together these used 64 vCPU-minutes."]}}